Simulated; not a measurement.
{"formula": "AcInTeO6", "space_group": "P-31c", "property": "refractive index and optical absorption", "method": {"name": "r²SCAN by independent particles, moved to HSE06's gap, without excitons, local fields, phonons or spin–orbit coupling", "program": "dft", "known_error": "In our tests on 54 crystals with direct gaps over 1.2 eV, it missed the refractive index measured below the gap by 3% on average, while Abbe numbers were about a quarter too high, and absorption near the edge was often only half the measured."}, "notes": ["If p, d or f levels of Te form a band edge, spin–orbit coupling mixes them, which can brighten a weak or forbidden transition, though not one that parity forbids.", "The remaining notes are on the crystal's structure and ground state.", "The gap in r²SCAN is typically 20 to 30% too narrow, by our tests."], "caution": "Some of these results are doubtful; see the notes after them.", "structure": {"cell": {"a": 5.437, "c": 10.62}, "sites": [["In", "2c", "1/3", "2/3", 0.25], ["Ac", "2b", 0, 0, 0], ["Te", "2d", "2/3", "1/3", 0.25], ["O", "12i", 0.0318, 0.3865, 0.6455]], "relaxed_in": "r²SCAN", "starting_structure": "a calculated one from the Alexandria database"}, "values": {"refractive_index_at_long_wavelengths": 1.85, "electronic_permittivity": 3.41, "refractive_index_at_589_nm": 1.87, "refractive_index_at_589_nm_by_polarisation": {"across c": 1.88, "along c": 1.86}, "birefringence_at_long_wavelengths": 0.024, "birefringence_at_589_nm": 0.025, "abbe_number": 46, "onset_of_direct_absorption_at_1_per_μm_eV": 5.34, "onset_above_band_gap_eV": 0.86, "onset_of_direct_absorption_at_10_per_μm_eV": 5.7, "direct_absorption_at_589_nm_per_μm": 0, "efficiency_of_an_ideal_solar_cell_0.5_μm_thick_by_direct_absorption_percent": 0.0}, "ground_state": {"method": "r²SCAN", "program": "dft", "energy_above_hull_meV_per_atom": 0, "magnetic_order": "none"}, "notes_on_the_results": {"notes": ["Every transition is moved up by 1.05 eV, which makes the least direct gap 4.52 eV, as in HSE06. The band gap in HSE06 is 4.48 eV, and without phonons nothing is absorbed between the two.", "The transition across r²SCAN's least direct gap, at Γ, is weak: its Kane energy 2|p|²/m is 0.02 eV, as a mean over polarisations (0.04 across c and 0.00 along c). That is summed over the 2 transitions within about 0.03 eV of the lowest. The first transition at that point whose mean Kane energy is 1 eV or more lies 0.84 eV higher.", "Direct absorption that is under 1 per μm, but can still matter in a thick piece, begins at the least direct gap of 4.52 eV.", "The polarisations' onsets lie close together: their spread, from where one reaches 1 per μm to where all do, is 0.01 eV.", "Up to 12 eV, the mean ε₂, smoothed by 0.1 eV, has peaks of 2.1 at 6.7 eV, 3.5 at 8.6 eV and 6.4 at 10.5 eV.", "Spin–orbit coupling, which is left out, narrows the least direct gap by 0.07 eV, and may move the onsets by as much.", "The onsets share the error of HSE06's gap. In our tests on crystals other than halides to which it gave 4 to 6 eV, HSE06 missed 14 measured band gaps by 0.4 eV on average, nearly always too narrow, and 28 edges of absorption by as much, either way."]}, "run_times": {"this_property": ["HSE06 single point with band energies (18 atoms, 32 k-points, bands at 2 k-points): 57 s on 32 vCPUs (Intel Xeon).", "r²SCAN single point with independent-particle optics, 2 runs (18 atoms, 75 k-points): 45 s (1 k-point for the optics, 54 empty bands) and 25 min (81 empty bands, k·p interpolation between the k-points) on 4 vCPUs (Intel Xeon).", "Together these used 2.2 vCPU-hours."]}}